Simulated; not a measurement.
{"formula": "BaCaCuF6", "space_group": "Imma", "property": "refractive index and optical absorption", "method": {"name": "r²SCAN by independent particles, moved to HSE06's gap, without excitons, local fields, phonons or spin–orbit coupling", "program": "dft", "known_error": "We have no test on magnets, and in our tests on 54 other crystals with direct gaps over 1.2 eV, it missed the refractive index measured below the gap by 3% on average."}, "notes": ["The onsets share the error of HSE06's gap. In our tests on 44 magnetic insulators of 3d metals, HSE06 missed the measured gap, mostly an edge of absorption, by 0.7 eV on average, and was usually too wide.", "Coordinates of k are in the reciprocal axes of the conventional cell.", "The remaining notes are on the crystal's structure and ground state.", "r²SCAN can choose the wrong magnetic order, or give one to a crystal that really has none."], "caution": "Some of these results are doubtful; see the notes after them.", "values": {"refractive_index_at_long_wavelengths": 1.48, "electronic_permittivity": 2.18, "refractive_index_at_589_nm": 1.48, "refractive_index_at_589_nm_by_polarisation": {"along a": 1.5, "along b": 1.45, "along c": 1.5}, "birefringence_at_long_wavelengths": 0.049, "birefringence_at_589_nm": 0.051, "abbe_number": 94, "onset_of_direct_absorption_at_1_per_μm_eV": 4.79, "onset_above_band_gap_eV": 0.06, "onset_of_direct_absorption_at_10_per_μm_eV": 6.14, "direct_absorption_at_589_nm_per_μm": 0, "efficiency_of_an_ideal_solar_cell_0.5_μm_thick_by_direct_absorption_percent": 0.0}, "structure": {"cell": {"a": 7.209, "b": 7.352, "c": 9.963}, "sites": [["Ba", "4e", 0, 0.25, 0.664], ["Ca", "4c", 0.25, 0.25, 0.25], ["Cu", "4a", 0, 0, 0], ["F", "4e", 0, 0.25, 0.1148], ["F", "4e", 0, 0.25, 0.3924], ["F", "16j", 0.1893, 0.0507, 0.868]], "relaxed_in": "r²SCAN", "starting_structure": "a calculated one from the Alexandria database"}, "ground_state": {"method": "r²SCAN", "program": "dft", "energy_above_hull_meV_per_atom": 69, "magnetic_order": "antiferromagnetic"}, "notes_on_the_results": {"notes": ["Every transition is moved up by 3.42 eV, which makes the least direct gap 4.78 eV, as in HSE06. The band gap in HSE06 is 4.74 eV, and without phonons nothing is absorbed between the two.", "The transition across r²SCAN's least direct gap, at a point near k = (0.21, 0.04, 0.61), is forbidden or nearly so: its Kane energy 2|p|²/m is under 0.01 eV. No transition at that point up to 3.0 eV higher has a mean Kane energy of 1 eV.", "Some polarisation reaches 1 per μm at 4.79 eV, but from 4.83 to 5.55 eV none does, and only at 6.16 eV do they all. By axis, it is first reached at 4.79 eV along a, 6.16 eV along b and 4.79 eV along c. In between, the strongest absorption falls back to 0.00 per μm, at 4.99 eV.", "Up to 12 eV, the mean ε₂, smoothed by 0.1 eV, has peaks of 0.36 at 6.2 eV, 0.85 at 8.2 eV and 0.63 at 9.3 eV.", "The shift exceeds the gap that it corrects, so the strength of the absorption near the edge is uncertain. Where that absorption is strong, the index is uncertain too, even at long wavelengths. In a magnet one shift for all transitions is crude, and those within an ion's own shell, which colour many such crystals, are missing.", "A weaker band lies below the main absorption, and the onset at 1 per μm may be either's.", "The remaining notes are on the crystal's structure and ground state.", "Without a U, the gap in r²SCAN of a compound with moments on an open d shell can be several times too narrow."]}, "run_times": {"this_property": ["HSE06 single point with band energies (18 atoms, 3×3×3 k-mesh, bands at 6 k-points, spin-polarised): 46 s on 16 vCPUs (AMD EPYC).", "r²SCAN single point with independent-particle optics (18 atoms, 144 k-points, 72-point k-mesh for the optics, 157 bands, k·p interpolation between the k-points, spin-polarised): 60 s on 16 vCPUs (AMD EPYC).", "r²SCAN single point with independent-particle optics (18 atoms, 144 k-points, 1 k-point for the optics, 44 empty bands, spin-polarised): 39 s on 16 vCPUs (AMD EPYC).", "Together these used 39 vCPU-minutes."]}}